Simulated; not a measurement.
{"material": "amorphous Al₀.₇Ge₀.₃O₁.₆₅ on GaN", "family": "amorphous insulators on GaN and silicon carbide", "design": {"channel": "GaN", "host": "Al", "guest": "Ge", "share": 0.3, "nitrogen": 0}, "what": "one periodic stack of amorphous Al₀.₇Ge₀.₃O₁.₆₅ and GaN(0001), with two interfaces", "formula": "Al32Ga120Ge14H18N120O85", "method": "Quenched from the melt with the learned potential PET-MAD, and partly relaxed in r²SCAN with the channel's inner planes held. The barriers use this stack's line-up, HSE06 edges for the channel, and dielectric-dependent PBE0 edges for the vibrating glass. The channel is two mirrored halves, whose backs are capped with hydrogen and face each other across a gap.", "check_against_measurements": {"summary": "Barriers for holes were compared with 18 photoemission values from three groups, mostly of simple oxides on GaN. A change of insulator within one group's values was 0.63 eV off, against 1.03 eV for predicting no change, but among the metal oxides alone it was hardly better than predicting no change. Barriers for electrons failed the same check (1.6 eV off, no better than no change), and oxynitrides, the interface's own dipole and the other properties are unchecked.", "properties": {"barrier for holes": {"bar": "missed, with an error in a change of 0.63 eV, where 0.5 was allowed and predicting no change gives 1.03", "least_change_taken_as_resolved": "0.65 eV"}}, "failed": {"barrier for electrons": "an error in a change of 1.63 eV, against a bar of 0.50 and 1.60 for predicting no change"}}, "known_limit": "Against 12 measured cases on GaN and SiC, ten of this method's conduction edges were within about 0.8 eV, as often high as low. MgO's was about 3 eV too low, and that of an oxide of Al and Ti 1.5 eV too high. So a change in the barrier for electrons between insulators was no better than predicting none.", "caveats": ["By our own rule, a cell is partly crystallised if its cations' strongest Bragg peak is over half a perfect crystal's. Glassy ones have 0.15 to 0.4 of it, and some lie between.", "The hybrid's gaps of these glasses can miss those of real films by about 2 eV either way. Silica's is 9.9 eV against a measured 8.9 (Afanas'ev and Stesmans, 2000), and MgO's barriers on GaN are 2.3 eV for holes and 0.1 for electrons, against a measured 1.2 and 2.8 (Supardan and colleagues, 2019)."], "against_photoemission": "This very pair wasn't compared. In the check's Al₂O₃ on GaN, the insulator's conduction edge over the channel's valence edge is 0.13 eV above the median of 3 series of measurements (whose values span 0.8 eV), and the barrier for holes is within 0.1 eV of the median of 2 series of measurements (whose values span 0.8 eV). This design may miss by another amount.", "quench_ps": 13.8, "partly_crystallised": false, "strongest_bragg_peak_of_the_cations": 0.228, "barriers_ev": {"electrons": 2.046, "holes": 1.455}, "r2scan_gap_at_one_k_point_ev": 2.03, "largest_force_left_ev_angstrom": 0.137, "structure_from_learned_potential": {"lattice_angstrom": [[9.567, 5.524, 0.0], [-9.567, 5.524, 0.0], [0.0, 0.0, 45.486]], "sites_fractional": [["Ga", 0.0042, 0.5032, 0.6135], ["Ga", 0.1709, 0.8315, 0.6156], ["Ga", 0.0062, 0.009, 0.619], ["Ga", 0.166, 0.3348, 0.6177], ["Ga", 0.3371, 0.6634, 0.616], ["Ga", 0.3314, 0.1594, 0.6167], ["Ga", 0.4993, 0.4965, 0.6153], ["Ga", 0.6659, 0.8318, 0.6177], ["Ga", 0.5016, 0.0022, 0.6151], ["Ga", 0.6702, 0.3287, 0.6164], ["Ga", 0.8241, 0.6609, 0.6176], ["Ga", 0.8351, 0.1673, 0.6156], ["N", 0.1718, 0.6671, 0.6012], ["N", 0.3333, 0.9971, 0.6011], ["N", 0.171, 0.1706, 0.6026], ["N", 0.3326, 0.4967, 0.6018], ["N", 0.5002, 0.8337, 0.6031], ["N", 0.5012, 0.3269, 0.6038], ["N", 0.6645, 0.6655, 0.602], ["N", 0.8357, 0.9986, 0.6037], ["N", 0.6696, 0.1645, 0.6012], ["N", 0.8342, 0.5, 0.602], ["N", 0.9992, 0.8334, 0.6065], ["N", 0.001, 0.3341, 0.6023], ["Ga", 0.1679, 0.6671, 0.5589], ["Ga", 0.3336, 1.0, 0.559], ["Ga", 0.1674, 0.1675, 0.56], ["Ga", 0.3327, 0.4992, 0.5595], ["Ga", 0.5002, 0.8333, 0.5599], ["Ga", 0.5001, 0.332, 0.5601], ["Ga", 0.6665, 0.6668, 0.5596], ["Ga", 0.8336, 0.9993, 0.5603], ["Ga", 0.6672, 0.1666, 0.559], ["Ga", 0.8329, 0.5, 0.5594], ["Ga", 0.9995, 0.8336, 0.561], ["Ga", 0.0005, 0.3331, 0.5594], ["N", 0.0, 0.5, 0.5457], ["N", 0.1667, 0.8333, 0.5457], ["N", 0.0, 0.0, 0.5457], ["N", 0.1667, 0.3333, 0.5457], ["N", 0.3333, 0.6667, 0.5457], ["N", 0.3333, 0.1667, 0.5457], ["N", 0.5, 0.5, 0.5457], ["N", 0.6667, 0.8333, 0.5457], ["N", 0.5, 0.0, 0.5457], ["N", 0.6667, 0.3333, 0.5457], ["N", 0.8333, 0.6667, 0.5457], ["N", 0.8333, 0.1667, 0.5457], ["Ga", 0.0, 0.5, 0.5026], ["Ga", 0.1667, 0.8333, 0.5026], ["Ga", 0.0, 0.0, 0.5026], ["Ga", 0.1667, 0.3333, 0.5026], ["Ga", 0.3333, 0.6667, 0.5026], ["Ga", 0.3333, 0.1667, 0.5026], ["Ga", 0.5, 0.5, 0.5026], ["Ga", 0.6667, 0.8333, 0.5026], ["Ga", 0.5, 0.0, 0.5026], ["Ga", 0.6667, 0.3333, 0.5026], ["Ga", 0.8333, 0.6667, 0.5026], ["Ga", 0.8333, 0.1667, 0.5026], ["N", 0.1667, 0.6667, 0.4886], ["N", 0.3333, 1.0, 0.4886], ["N", 0.1667, 0.1667, 0.4886], ["N", 0.3333, 0.5, 0.4886], ["N", 0.5, 0.8333, 0.4886], ["N", 0.5, 0.3333, 0.4886], ["N", 0.6667, 0.6667, 0.4886], ["N", 0.8333, 1.0, 0.4886], ["N", 0.6667, 0.1667, 0.4886], ["N", 0.8333, 0.5, 0.4886], ["N", 0.0, 0.8333, 0.4886], ["N", 1.0, 0.3333, 0.4886], ["Ga", 0.1667, 0.6667, 0.4455], ["Ga", 0.3333, 1.0, 0.4455], ["Ga", 0.1667, 0.1667, 0.4455], ["Ga", 0.3333, 0.5, 0.4455], ["Ga", 0.5, 0.8333, 0.4455], ["Ga", 0.5, 0.3333, 0.4455], ["Ga", 0.6667, 0.6667, 0.4455], ["Ga", 0.8333, 1.0, 0.4455], ["Ga", 0.6667, 0.1667, 0.4455], ["Ga", 0.8333, 0.5, 0.4455], ["Ga", 0.0, 0.8333, 0.4455], ["Ga", 1.0, 0.3333, 0.4455], ["N", 0.0, 0.5, 0.4315], ["N", 0.1667, 0.8333, 0.4315], ["N", 0.0, 0.0, 0.4315], ["N", 0.1667, 0.3333, 0.4315], ["N", 0.3333, 0.6667, 0.4315], ["N", 0.3333, 0.1667, 0.4315], ["N", 0.5, 0.5, 0.4315], ["N", 0.6667, 0.8333, 0.4315], ["N", 0.5, 0.0, 0.4315], ["N", 0.6667, 0.3333, 0.4315], ["N", 0.8333, 0.6667, 0.4315], ["N", 0.8333, 0.1667, 0.4315], ["Ga", 0.0, 0.5, 0.3884], ["Ga", 0.1667, 0.8333, 0.3884], ["Ga", 0.0, 0.0, 0.3884], ["Ga", 0.1667, 0.3333, 0.3884], ["Ga", 0.3333, 0.6667, 0.3884], ["Ga", 0.3333, 0.1667, 0.3884], ["Ga", 0.5, 0.5, 0.3884], ["Ga", 0.6667, 0.8333, 0.3884], ["Ga", 0.5, 0.0, 0.3884], ["Ga", 0.6667, 0.3333, 0.3884], ["Ga", 0.8333, 0.6667, 0.3884], ["Ga", 0.8333, 0.1667, 0.3884], ["N", 0.1667, 0.6667, 0.3744], ["N", 0.3333, 1.0, 0.3744], ["N", 0.1667, 0.1667, 0.3744], ["N", 0.3333, 0.5, 0.3744], ["N", 0.5, 0.8333, 0.3744], ["N", 0.5, 0.3333, 0.3744], ["N", 0.6667, 0.6667, 0.3744], ["N", 0.8333, 1.0, 0.3744], ["N", 0.6667, 0.1667, 0.3744], ["N", 0.8333, 0.5, 0.3744], ["N", 0.0, 0.8333, 0.3744], ["N", 1.0, 0.3333, 0.3744], ["H", 0.3333, 1.0, 0.3519], ["H", 0.1667, 0.1667, 0.3519], ["H", 0.3333, 0.5, 0.3519], ["H", 0.5, 0.8333, 0.3519], ["H", 0.6667, 0.6667, 0.3519], ["H", 0.6667, 0.1667, 0.3519], ["H", 0.8333, 0.5, 0.3519], ["H", 0.0, 0.8333, 0.3519], ["H", 1.0, 0.3333, 0.3519], ["Ga", 0.9999, 0.4989, 0.0015], ["Ga", 0.1675, 0.831, 0.0002], ["Ga", 1.0, 0.9984, 0.0021], ["Ga", 0.1627, 0.3241, 0.998], ["Ga", 0.3272, 0.6605, 0.9993], ["Ga", 0.3386, 0.167, 0.001], ["Ga", 0.4988, 0.5013, 0.0022], ["Ga", 0.6642, 0.843, 0.9965], ["Ga", 0.509, 0.995, 0.0011], ["Ga", 0.6676, 0.3386, 0.9998], ["Ga", 0.8333, 0.6662, 0.0018], ["Ga", 0.8232, 0.1599, 0.9994], ["N", 0.1645, 0.6637, 0.0144], ["N", 0.3382, 0.9977, 0.0128], ["N", 0.1688, 0.1642, 0.0138], ["N", 0.3249, 0.493, 0.0131], ["N", 0.4907, 0.8187, 0.0154], ["N", 0.5022, 0.3354, 0.0151], ["N", 0.6676, 0.6717, 0.0135], ["N", 0.8339, 0.0001, 0.0143], ["N", 0.6662, 0.1741, 0.0146], ["N", 0.8354, 0.501, 0.0144], ["N", 0.0022, 0.8329, 0.0148], ["N", 0.9985, 0.3305, 0.0132], ["Ga", 0.1671, 0.6664, 0.0572], ["Ga", 0.3345, 0.9996, 0.0566], ["Ga", 0.1671, 0.1671, 0.0571], ["Ga", 0.3316, 0.4992, 0.0566], ["Ga", 0.4992, 0.8307, 0.0572], ["Ga", 0.501, 0.3338, 0.0575], ["Ga", 0.6669, 0.6687, 0.0565], ["Ga", 0.8323, 0.9994, 0.0568], ["Ga", 0.6671, 0.1683, 0.0571], ["Ga", 0.8334, 0.4997, 0.0574], ["Ga", 0.0005, 0.8333, 0.0575], ["Ga", 1.0, 0.3324, 0.0564], ["N", 0.0, 0.5, 0.0712], ["N", 0.1667, 0.8333, 0.0712], ["N", 0.0, 0.0, 0.0712], ["N", 0.1667, 0.3333, 0.0712], ["N", 0.3333, 0.6667, 0.0712], ["N", 0.3333, 0.1667, 0.0712], ["N", 0.5, 0.5, 0.0712], ["N", 0.6667, 0.8333, 0.0712], ["N", 0.5, 0.0, 0.0712], ["N", 0.6667, 0.3333, 0.0712], ["N", 0.8333, 0.6667, 0.0712], ["N", 0.8333, 0.1667, 0.0712], ["Ga", 0.0, 0.5, 0.1142], ["Ga", 0.1667, 0.8333, 0.1142], ["Ga", 0.0, 0.0, 0.1142], ["Ga", 0.1667, 0.3333, 0.1142], ["Ga", 0.3333, 0.6667, 0.1142], ["Ga", 0.3333, 0.1667, 0.1142], ["Ga", 0.5, 0.5, 0.1142], ["Ga", 0.6667, 0.8333, 0.1142], ["Ga", 0.5, 0.0, 0.1142], ["Ga", 0.6667, 0.3333, 0.1142], ["Ga", 0.8333, 0.6667, 0.1142], ["Ga", 0.8333, 0.1667, 0.1142], ["N", 0.1667, 0.6667, 0.1283], ["N", 0.3333, 1.0, 0.1283], ["N", 0.1667, 0.1667, 0.1283], ["N", 0.3333, 0.5, 0.1283], ["N", 0.5, 0.8333, 0.1283], ["N", 0.5, 0.3333, 0.1283], ["N", 0.6667, 0.6667, 0.1283], ["N", 0.8333, 1.0, 0.1283], ["N", 0.6667, 0.1667, 0.1283], ["N", 0.8333, 0.5, 0.1283], ["N", 0.0, 0.8333, 0.1283], ["N", 1.0, 0.3333, 0.1283], ["Ga", 0.1667, 0.6667, 0.1713], ["Ga", 0.3333, 1.0, 0.1713], ["Ga", 0.1667, 0.1667, 0.1713], ["Ga", 0.3333, 0.5, 0.1713], ["Ga", 0.5, 0.8333, 0.1713], ["Ga", 0.5, 0.3333, 0.1713], ["Ga", 0.6667, 0.6667, 0.1713], ["Ga", 0.8333, 1.0, 0.1713], ["Ga", 0.6667, 0.1667, 0.1713], ["Ga", 0.8333, 0.5, 0.1713], ["Ga", 0.0, 0.8333, 0.1713], ["Ga", 1.0, 0.3333, 0.1713], ["N", 0.0, 0.5, 0.1854], ["N", 0.1667, 0.8333, 0.1854], ["N", 0.0, 0.0, 0.1854], ["N", 0.1667, 0.3333, 0.1854], ["N", 0.3333, 0.6667, 0.1854], ["N", 0.3333, 0.1667, 0.1854], ["N", 0.5, 0.5, 0.1854], ["N", 0.6667, 0.8333, 0.1854], ["N", 0.5, 0.0, 0.1854], ["N", 0.6667, 0.3333, 0.1854], ["N", 0.8333, 0.6667, 0.1854], ["N", 0.8333, 0.1667, 0.1854], ["Ga", 0.0, 0.5, 0.2284], ["Ga", 0.1667, 0.8333, 0.2284], ["Ga", 0.0, 0.0, 0.2284], ["Ga", 0.1667, 0.3333, 0.2284], ["Ga", 0.3333, 0.6667, 0.2284], ["Ga", 0.3333, 0.1667, 0.2284], ["Ga", 0.5, 0.5, 0.2284], ["Ga", 0.6667, 0.8333, 0.2284], ["Ga", 0.5, 0.0, 0.2284], ["Ga", 0.6667, 0.3333, 0.2284], ["Ga", 0.8333, 0.6667, 0.2284], ["Ga", 0.8333, 0.1667, 0.2284], ["N", 0.1667, 0.6667, 0.2425], ["N", 0.3333, 1.0, 0.2425], ["N", 0.1667, 0.1667, 0.2425], ["N", 0.3333, 0.5, 0.2425], ["N", 0.5, 0.8333, 0.2425], ["N", 0.5, 0.3333, 0.2425], ["N", 0.6667, 0.6667, 0.2425], ["N", 0.8333, 1.0, 0.2425], ["N", 0.6667, 0.1667, 0.2425], ["N", 0.8333, 0.5, 0.2425], ["N", 0.0, 0.8333, 0.2425], ["N", 1.0, 0.3333, 0.2425], ["H", 0.3333, 1.0, 0.2649], ["H", 0.1667, 0.1667, 0.2649], ["H", 0.3333, 0.5, 0.2649], ["H", 0.5, 0.8333, 0.2649], ["H", 0.6667, 0.6667, 0.2649], ["H", 0.6667, 0.1667, 0.2649], ["H", 0.8333, 0.5, 0.2649], ["H", 0.0, 0.8333, 0.2649], ["H", 1.0, 0.3333, 0.2649], ["O", 0.9737, 0.593, 0.8015], ["O", 0.8538, 0.1833, 0.9595], ["O", 0.8499, 0.0325, 0.8084], ["Ge", 0.1546, 0.646, 0.8143], ["O", 0.0087, 0.5003, 0.9571], ["Ge", 0.1485, 0.6786, 0.9393], ["O", 0.5963, 0.4133, 0.7025], ["O", 0.7867, 0.3952, 0.899], ["Ge", 0.9887, 0.2265, 0.7486], ["O", 0.9767, 0.9809, 0.858], ["Al", 0.8319, 0.6255, 0.8208], ["O", 0.0058, 0.9848, 0.9603], ["O", 0.3985, 0.4198, 0.8014], ["O", 0.6113, 0.6093, 0.7607], ["O", 0.8796, 0.6541, 0.8567], ["O", 0.1756, 0.1192, 0.9133], ["O", 0.9995, 0.2948, 0.7087], ["Ge", 0.3312, 0.1386, 0.926], ["O", 0.3338, 0.8747, 0.7048], ["Al", 0.3207, 0.4466, 0.6768], ["Ge", 0.3558, 0.9816, 0.7348], ["Ge", 0.5757, 0.4477, 0.7774], ["Al", 0.5172, 0.0062, 0.9044], ["Al", 0.4243, 0.2957, 0.7166], ["O", 0.2851, 0.2793, 0.6945], ["O", 0.376, 0.0142, 0.9192], ["O", 0.457, 0.3145, 0.7543], ["O", 0.6727, 0.2028, 0.7132], ["Al", 0.6557, 0.0336, 0.7312], ["Al", 0.8195, 0.2541, 0.8911], ["O", 0.0139, 0.5527, 0.6541], ["Ge", 0.5377, 0.6239, 0.8746], ["O", 0.1599, 0.5983, 0.7069], ["O", 0.1846, 0.5106, 0.8087], ["O", 0.289, 0.0876, 0.6552], ["Ge", 0.7815, 0.1315, 0.8224], ["O", 0.0016, 0.6484, 0.9147], ["O", 0.8727, 0.0311, 0.9162], ["O", 0.2657, 0.7212, 0.908], ["O", 0.2995, 0.6554, 0.9575], ["O", 0.8574, 0.6723, 0.9604], ["Al", 0.7207, 0.7861, 0.7765], ["O", 0.513, 0.0537, 0.6545], ["O", 0.6866, 0.1278, 0.9141], ["O", 0.8995, 0.8198, 0.9072], ["O", 0.4722, 0.479, 0.6549], ["O", 0.3907, 0.1199, 0.7088], ["Al", 0.3557, 0.99, 0.675], ["Al", 0.4908, 0.896, 0.7898], ["O", 0.8699, 0.0006, 0.6985], ["O", 0.0711, 0.1335, 0.7345], ["O", 0.4865, 0.5022, 0.9623], ["O", 0.291, 0.8125, 0.7974], ["O", 0.9842, 0.3174, 0.9077], ["Al", 0.4931, 0.644, 0.7378], ["O", 0.398, 0.5609, 0.8501], ["O", 0.6217, 0.9809, 0.9732], ["O", 0.7184, 0.3224, 0.6557], ["Al", 0.6247, 0.3794, 0.8843], ["O", 0.8032, 0.1483, 0.8602], ["O", 0.6437, 0.9942, 0.6926], ["Ge", 0.967, 0.9574, 0.725], ["Al", 0.7067, 0.3703, 0.7231], ["O", 0.1158, 0.2859, 0.7773], ["Al", 0.8306, 0.5165, 0.93], ["O", 0.2689, 0.2266, 0.8513], ["O", 0.1215, 0.288, 0.9566], ["O", 0.1654, 0.6836, 0.8506], ["O", 0.6869, 0.3911, 0.9591], ["Al", 0.6139, 0.5678, 0.6822], ["O", 0.6377, 0.7927, 0.6563], ["O", 0.4501, 0.5498, 0.7041], ["O", 0.5456, 0.8776, 0.9211], ["Al", 0.2643, 0.8154, 0.8751], ["Ge", 0.6914, 0.8567, 0.6927], ["Al", 0.4964, 0.08, 0.8439], ["Al", 0.8433, 0.922, 0.8845], ["O", 0.7317, 0.4196, 0.7601], ["O", 0.1496, 0.3487, 0.6585], ["O", 0.7287, 0.7208, 0.7011], ["O", 0.1642, 0.816, 0.9601], ["O", 0.2433, 0.9783, 0.7607], ["O", 0.687, 0.5364, 0.9156], ["Ge", 0.1881, 0.6644, 0.6724], ["Al", 0.4115, 0.7069, 0.9251], ["O", 0.8094, 0.1104, 0.7523], ["O", 0.4624, 0.5987, 0.9094], ["O", 0.7234, 0.8383, 0.9562], ["O", 0.8112, 0.7667, 0.8079], ["O", 0.6824, 0.7915, 0.8711], ["Ge", 0.8663, 0.8229, 0.9449], ["Al", 0.7169, 0.0142, 0.939], ["O", 0.2236, 0.8245, 0.6553], ["O", 0.9753, 0.4054, 0.7549], ["O", 0.5022, 0.9904, 0.7551], ["O", 0.3716, 0.2042, 0.9619], ["Al", 0.1762, 0.0444, 0.8507], ["O", 0.4422, 0.937, 0.8693], ["Al", 0.6785, 0.1533, 0.6746], ["O", 0.0959, 0.958, 0.814], ["Al", 0.238, 0.9533, 0.7982], ["O", 0.6749, 0.4772, 0.8092], ["O", 0.4755, 0.3013, 0.9122], ["O", 0.5993, 0.8262, 0.729], ["Al", 0.9863, 0.7504, 0.8847], ["O", 0.1564, 0.8945, 0.8751], ["O", 0.8702, 0.4775, 0.7053], ["Al", 0.388, 0.3968, 0.8419], ["Al", 0.0085, 0.4549, 0.7183], ["Ge", 0.5571, 0.426, 0.9414], ["O", 0.0934, 0.9475, 0.7031], ["O", 0.3397, 0.0462, 0.8282], ["Al", 0.0467, 0.128, 0.9335], ["O", 0.7659, 0.5901, 0.6558], ["O", 0.5794, 0.8089, 0.7857], ["O", 0.8274, 0.2903, 0.8071], ["O", 0.5865, 0.0354, 0.8163], ["Al", 0.9954, 0.336, 0.9445], ["Al", 0.1797, 0.1016, 0.6816], ["Al", 0.9798, 0.1856, 0.6772], ["O", 0.0431, 0.0839, 0.6574], ["O", 0.8379, 0.1731, 0.6565], ["Al", 0.8683, 0.4203, 0.7822], ["O", 0.5548, 0.4705, 0.8636], ["Al", 0.9292, 0.9396, 0.8204], ["Al", 0.8399, 0.4917, 0.6682], ["O", 0.5829, 0.2262, 0.8647], ["Ge", 0.2645, 0.4467, 0.7845], ["O", 0.3326, 0.5629, 0.7558], ["O", 0.8727, 0.8616, 0.7544], ["O", 0.31, 0.6251, 0.6566]]}, "structure_after_r2scan": {"lattice_angstrom": [[9.567, 5.524, 0.0], [-9.567, 5.524, 0.0], [0.0, 0.0, 45.486]], "sites_fractional": [["Ga", 0.0041, 0.5042, 0.6142], ["Ga", 0.1709, 0.8324, 0.6161], ["Ga", 0.0057, 0.0102, 0.6196], ["Ga", 0.1664, 0.336, 0.6181], ["Ga", 0.337, 0.6644, 0.6166], ["Ga", 0.331, 0.1598, 0.6171], ["Ga", 0.4992, 0.4973, 0.6158], ["Ga", 0.6662, 0.8328, 0.6181], ["Ga", 0.5015, 0.0034, 0.6157], ["Ga", 0.6701, 0.3296, 0.6169], ["Ga", 0.8241, 0.6616, 0.6181], ["Ga", 0.8349, 0.1685, 0.6162], ["N", 0.1716, 0.6678, 0.6016], ["N", 0.3332, 0.9977, 0.6014], ["N", 0.1707, 0.1712, 0.6029], ["N", 0.3329, 0.4981, 0.6021], ["N", 0.5002, 0.8347, 0.6035], ["N", 0.5011, 0.3276, 0.604], ["N", 0.6645, 0.666, 0.6023], ["N", 0.8357, 1.0, 0.6039], ["N", 0.6695, 0.1656, 0.6015], ["N", 0.8342, 0.5007, 0.6023], ["N", 0.9992, 0.8344, 0.6067], ["N", 0.0011, 0.3353, 0.6026], ["Ga", 0.168, 0.6671, 0.5592], ["Ga", 0.3336, 0.0, 0.5593], ["Ga", 0.1675, 0.1677, 0.5603], ["Ga", 0.3327, 0.4993, 0.5597], ["Ga", 0.5001, 0.8334, 0.5602], ["Ga", 0.5, 0.332, 0.5604], ["Ga", 0.6665, 0.6668, 0.5599], ["Ga", 0.8336, 0.9994, 0.5606], ["Ga", 0.6672, 0.1667, 0.5593], ["Ga", 0.833, 0.5001, 0.5597], ["Ga", 0.9994, 0.8336, 0.5612], ["Ga", 0.0006, 0.3333, 0.5597], ["N", 0.0, 0.5, 0.5457], ["N", 0.1667, 0.8333, 0.5457], ["N", 0.0, 0.0, 0.5457], ["N", 0.1667, 0.3333, 0.5457], ["N", 0.3333, 0.6667, 0.5457], ["N", 0.3333, 0.1667, 0.5457], ["N", 0.5, 0.5, 0.5457], ["N", 0.6667, 0.8333, 0.5457], ["N", 0.5, 0.0, 0.5457], ["N", 0.6667, 0.3333, 0.5457], ["N", 0.8333, 0.6667, 0.5457], ["N", 0.8333, 0.1667, 0.5457], ["Ga", 0.0, 0.5, 0.5026], ["Ga", 0.1667, 0.8333, 0.5026], ["Ga", 0.0, 0.0, 0.5026], ["Ga", 0.1667, 0.3333, 0.5026], ["Ga", 0.3333, 0.6667, 0.5026], ["Ga", 0.3333, 0.1667, 0.5026], ["Ga", 0.5, 0.5, 0.5026], ["Ga", 0.6667, 0.8333, 0.5026], ["Ga", 0.5, 0.0, 0.5026], ["Ga", 0.6667, 0.3333, 0.5026], ["Ga", 0.8333, 0.6667, 0.5026], ["Ga", 0.8333, 0.1667, 0.5026], ["N", 0.1667, 0.6667, 0.4886], ["N", 0.3333, 1.0, 0.4886], ["N", 0.1667, 0.1667, 0.4886], ["N", 0.3333, 0.5, 0.4886], ["N", 0.5, 0.8333, 0.4886], ["N", 0.5, 0.3333, 0.4886], ["N", 0.6667, 0.6667, 0.4886], ["N", 0.8333, 1.0, 0.4886], ["N", 0.6667, 0.1667, 0.4886], ["N", 0.8333, 0.5, 0.4886], ["N", 0.0, 0.8333, 0.4886], ["N", 1.0, 0.3333, 0.4886], ["Ga", 0.1667, 0.6667, 0.4455], ["Ga", 0.3333, 1.0, 0.4455], ["Ga", 0.1667, 0.1667, 0.4455], ["Ga", 0.3333, 0.5, 0.4455], ["Ga", 0.5, 0.8333, 0.4455], ["Ga", 0.5, 0.3333, 0.4455], ["Ga", 0.6667, 0.6667, 0.4455], ["Ga", 0.8333, 1.0, 0.4455], ["Ga", 0.6667, 0.1667, 0.4455], ["Ga", 0.8333, 0.5, 0.4455], ["Ga", 0.0, 0.8333, 0.4455], ["Ga", 1.0, 0.3333, 0.4455], ["N", 0.0, 0.5, 0.4315], ["N", 0.1667, 0.8333, 0.4315], ["N", 0.0, 0.0, 0.4315], ["N", 0.1667, 0.3333, 0.4315], ["N", 0.3333, 0.6667, 0.4315], ["N", 0.3333, 0.1667, 0.4315], ["N", 0.5, 0.5, 0.4315], ["N", 0.6667, 0.8333, 0.4315], ["N", 0.5, 0.0, 0.4315], ["N", 0.6667, 0.3333, 0.4315], ["N", 0.8333, 0.6667, 0.4315], ["N", 0.8333, 0.1667, 0.4315], ["Ga", 0.0, 0.5, 0.3884], ["Ga", 0.1667, 0.8333, 0.3884], ["Ga", 0.0, 0.0, 0.3884], ["Ga", 0.1667, 0.3333, 0.3884], ["Ga", 0.3333, 0.6667, 0.3884], ["Ga", 0.3333, 0.1667, 0.3884], ["Ga", 0.5, 0.5, 0.3884], ["Ga", 0.6667, 0.8333, 0.3884], ["Ga", 0.5, 0.0, 0.3884], ["Ga", 0.6667, 0.3333, 0.3884], ["Ga", 0.8333, 0.6667, 0.3884], ["Ga", 0.8333, 0.1667, 0.3884], ["N", 0.1667, 0.6667, 0.3744], ["N", 0.3333, 1.0, 0.3744], ["N", 0.1667, 0.1667, 0.3744], ["N", 0.3333, 0.5, 0.3744], ["N", 0.5, 0.8333, 0.3744], ["N", 0.5, 0.3333, 0.3744], ["N", 0.6667, 0.6667, 0.3744], ["N", 0.8333, 1.0, 0.3744], ["N", 0.6667, 0.1667, 0.3744], ["N", 0.8333, 0.5, 0.3744], ["N", 0.0, 0.8333, 0.3744], ["N", 1.0, 0.3333, 0.3744], ["H", 0.3333, 1.0, 0.3519], ["H", 0.1667, 0.1667, 0.3519], ["H", 0.3333, 0.5, 0.3519], ["H", 0.5, 0.8333, 0.3519], ["H", 0.6667, 0.6667, 0.3519], ["H", 0.6667, 0.1667, 0.3519], ["H", 0.8333, 0.5, 0.3519], ["H", 0.0, 0.8333, 0.3519], ["H", 1.0, 0.3333, 0.3519], ["Ga", 0.9993, 0.5011, 0.0014], ["Ga", 0.1671, 0.8331, 0.0001], ["Ga", 0.9997, 0.0002, 0.002], ["Ga", 0.1621, 0.3261, 0.998], ["Ga", 0.3266, 0.6627, 0.9991], ["Ga", 0.3383, 0.1695, 0.0007], ["Ga", 0.4985, 0.5037, 0.0021], ["Ga", 0.6637, 0.8457, 0.9965], ["Ga", 0.5084, 0.9972, 0.0011], ["Ga", 0.6667, 0.3408, 0.9996], ["Ga", 0.8327, 0.6682, 0.0016], ["Ga", 0.823, 0.1623, 0.9995], ["N", 0.1641, 0.6655, 0.0144], ["N", 0.3379, 0.0001, 0.0127], ["N", 0.1684, 0.166, 0.0138], ["N", 0.3248, 0.4953, 0.0131], ["N", 0.4902, 0.8207, 0.0154], ["N", 0.5018, 0.3377, 0.0151], ["N", 0.6674, 0.6739, 0.0135], ["N", 0.8339, 0.0022, 0.0143], ["N", 0.6659, 0.1764, 0.0146], ["N", 0.8348, 0.5028, 0.0143], ["N", 0.0017, 0.8346, 0.0147], ["N", 0.9986, 0.3331, 0.0132], ["Ga", 0.1671, 0.6665, 0.0571], ["Ga", 0.3345, 0.9998, 0.0565], ["Ga", 0.167, 0.1673, 0.0569], ["Ga", 0.3314, 0.4994, 0.0565], ["Ga", 0.4991, 0.8307, 0.0572], ["Ga", 0.501, 0.3339, 0.0574], ["Ga", 0.6669, 0.6689, 0.0564], ["Ga", 0.8323, 0.9996, 0.0568], ["Ga", 0.6671, 0.1685, 0.0571], ["Ga", 0.8334, 0.4999, 0.0573], ["Ga", 0.0004, 0.8334, 0.0574], ["Ga", 0.0, 0.3328, 0.0564], ["N", 0.0, 0.5, 0.0712], ["N", 0.1667, 0.8333, 0.0712], ["N", 0.0, 0.0, 0.0712], ["N", 0.1667, 0.3333, 0.0712], ["N", 0.3333, 0.6667, 0.0712], ["N", 0.3333, 0.1667, 0.0712], ["N", 0.5, 0.5, 0.0712], ["N", 0.6667, 0.8333, 0.0712], ["N", 0.5, 0.0, 0.0712], ["N", 0.6667, 0.3333, 0.0712], ["N", 0.8333, 0.6667, 0.0712], ["N", 0.8333, 0.1667, 0.0712], ["Ga", 0.0, 0.5, 0.1142], ["Ga", 0.1667, 0.8333, 0.1142], ["Ga", 0.0, 0.0, 0.1142], ["Ga", 0.1667, 0.3333, 0.1142], ["Ga", 0.3333, 0.6667, 0.1142], ["Ga", 0.3333, 0.1667, 0.1142], ["Ga", 0.5, 0.5, 0.1142], ["Ga", 0.6667, 0.8333, 0.1142], ["Ga", 0.5, 0.0, 0.1142], ["Ga", 0.6667, 0.3333, 0.1142], ["Ga", 0.8333, 0.6667, 0.1142], ["Ga", 0.8333, 0.1667, 0.1142], ["N", 0.1667, 0.6667, 0.1283], ["N", 0.3333, 1.0, 0.1283], ["N", 0.1667, 0.1667, 0.1283], ["N", 0.3333, 0.5, 0.1283], ["N", 0.5, 0.8333, 0.1283], ["N", 0.5, 0.3333, 0.1283], ["N", 0.6667, 0.6667, 0.1283], ["N", 0.8333, 1.0, 0.1283], ["N", 0.6667, 0.1667, 0.1283], ["N", 0.8333, 0.5, 0.1283], ["N", 0.0, 0.8333, 0.1283], ["N", 1.0, 0.3333, 0.1283], ["Ga", 0.1667, 0.6667, 0.1713], ["Ga", 0.3333, 1.0, 0.1713], ["Ga", 0.1667, 0.1667, 0.1713], ["Ga", 0.3333, 0.5, 0.1713], ["Ga", 0.5, 0.8333, 0.1713], ["Ga", 0.5, 0.3333, 0.1713], ["Ga", 0.6667, 0.6667, 0.1713], ["Ga", 0.8333, 1.0, 0.1713], ["Ga", 0.6667, 0.1667, 0.1713], ["Ga", 0.8333, 0.5, 0.1713], ["Ga", 0.0, 0.8333, 0.1713], ["Ga", 1.0, 0.3333, 0.1713], ["N", 0.0, 0.5, 0.1854], ["N", 0.1667, 0.8333, 0.1854], ["N", 0.0, 0.0, 0.1854], ["N", 0.1667, 0.3333, 0.1854], ["N", 0.3333, 0.6667, 0.1854], ["N", 0.3333, 0.1667, 0.1854], ["N", 0.5, 0.5, 0.1854], ["N", 0.6667, 0.8333, 0.1854], ["N", 0.5, 0.0, 0.1854], ["N", 0.6667, 0.3333, 0.1854], ["N", 0.8333, 0.6667, 0.1854], ["N", 0.8333, 0.1667, 0.1854], ["Ga", 0.0, 0.5, 0.2284], ["Ga", 0.1667, 0.8333, 0.2284], ["Ga", 0.0, 0.0, 0.2284], ["Ga", 0.1667, 0.3333, 0.2284], ["Ga", 0.3333, 0.6667, 0.2284], ["Ga", 0.3333, 0.1667, 0.2284], ["Ga", 0.5, 0.5, 0.2284], ["Ga", 0.6667, 0.8333, 0.2284], ["Ga", 0.5, 0.0, 0.2284], ["Ga", 0.6667, 0.3333, 0.2284], ["Ga", 0.8333, 0.6667, 0.2284], ["Ga", 0.8333, 0.1667, 0.2284], ["N", 0.1667, 0.6667, 0.2425], ["N", 0.3333, 1.0, 0.2425], ["N", 0.1667, 0.1667, 0.2425], ["N", 0.3333, 0.5, 0.2425], ["N", 0.5, 0.8333, 0.2425], ["N", 0.5, 0.3333, 0.2425], ["N", 0.6667, 0.6667, 0.2425], ["N", 0.8333, 1.0, 0.2425], ["N", 0.6667, 0.1667, 0.2425], ["N", 0.8333, 0.5, 0.2425], ["N", 0.0, 0.8333, 0.2425], ["N", 1.0, 0.3333, 0.2425], ["H", 0.3333, 1.0, 0.2649], ["H", 0.1667, 0.1667, 0.2649], ["H", 0.3333, 0.5, 0.2649], ["H", 0.5, 0.8333, 0.2649], ["H", 0.6667, 0.6667, 0.2649], ["H", 0.6667, 0.1667, 0.2649], ["H", 0.8333, 0.5, 0.2649], ["H", 0.0, 0.8333, 0.2649], ["H", 1.0, 0.3333, 0.2649], ["O", 0.9701, 0.5954, 0.8021], ["O", 0.8522, 0.186, 0.9596], ["O", 0.8481, 0.0361, 0.8087], ["Ge", 0.1518, 0.6496, 0.8142], ["O", 0.0069, 0.5031, 0.9571], ["Ge", 0.1465, 0.6816, 0.939], ["O", 0.5945, 0.415, 0.703], ["O", 0.785, 0.3988, 0.8989], ["Ge", 0.9862, 0.2279, 0.749], ["O", 0.9744, 0.9848, 0.8581], ["Al", 0.8275, 0.6274, 0.8211], ["O", 0.0038, 0.9877, 0.9602], ["O", 0.3948, 0.4225, 0.8018], ["O", 0.6088, 0.6121, 0.7611], ["O", 0.8765, 0.6572, 0.8569], ["O", 0.1747, 0.1234, 0.9134], ["O", 0.9986, 0.2972, 0.7091], ["Ge", 0.331, 0.1442, 0.9258], ["O", 0.331, 0.8759, 0.7052], ["Al", 0.32, 0.4481, 0.6772], ["Ge", 0.3531, 0.9832, 0.7351], ["Ge", 0.5725, 0.4504, 0.7777], ["Al", 0.516, 0.0108, 0.9044], ["Al", 0.4223, 0.2971, 0.717], ["O", 0.2839, 0.2805, 0.6948], ["O", 0.3756, 0.0195, 0.9194], ["O", 0.4544, 0.3164, 0.7547], ["O", 0.672, 0.2061, 0.7137], ["Al", 0.6539, 0.0359, 0.7315], ["Al", 0.8184, 0.2583, 0.891], ["O", 0.0133, 0.5553, 0.6548], ["Ge", 0.5347, 0.628, 0.8744], ["O", 0.1583, 0.6004, 0.7077], ["O", 0.1825, 0.5148, 0.8088], ["O", 0.2883, 0.0892, 0.6557], ["Ge", 0.7789, 0.1344, 0.8226], ["O", 0.9999, 0.6536, 0.9146], ["O", 0.87, 0.0326, 0.9163], ["O", 0.264, 0.7261, 0.9078], ["O", 0.2976, 0.6592, 0.9575], ["O", 0.8562, 0.6756, 0.9603], ["Al", 0.7184, 0.7888, 0.7767], ["O", 0.5128, 0.0555, 0.655], ["O", 0.6854, 0.1324, 0.9142], ["O", 0.8974, 0.8234, 0.9069], ["O", 0.4715, 0.4809, 0.6552], ["O", 0.389, 0.1216, 0.7092], ["Al", 0.3553, 0.9922, 0.6755], ["Al", 0.4888, 0.8989, 0.79], ["O", 0.8694, 0.0025, 0.6988], ["O", 0.0687, 0.1341, 0.7351], ["O", 0.4869, 0.5066, 0.9623], ["O", 0.2891, 0.8162, 0.7977], ["O", 0.9826, 0.3197, 0.9076], ["Al", 0.4912, 0.6464, 0.7381], ["O", 0.3943, 0.5649, 0.8502], ["O", 0.6206, 0.9835, 0.9731], ["O", 0.7187, 0.3248, 0.6563], ["Al", 0.6238, 0.3842, 0.8838], ["O", 0.8002, 0.1507, 0.8604], ["O", 0.6424, 0.9962, 0.693], ["Ge", 0.9655, 0.9583, 0.7253], ["Al", 0.7055, 0.3731, 0.7237], ["O", 0.1123, 0.2888, 0.7779], ["Al", 0.829, 0.5204, 0.9296], ["O", 0.265, 0.2305, 0.8517], ["O", 0.1175, 0.2893, 0.9569], ["O", 0.1636, 0.6876, 0.8506], ["O", 0.6856, 0.3954, 0.959], ["Al", 0.6127, 0.5698, 0.6827], ["O", 0.6381, 0.7963, 0.6567], ["O", 0.4487, 0.5515, 0.7045], ["O", 0.5428, 0.8814, 0.9212], ["Al", 0.2624, 0.8201, 0.8749], ["Ge", 0.6906, 0.8591, 0.6933], ["Al", 0.4939, 0.0838, 0.8438], ["Al", 0.8403, 0.9253, 0.8844], ["O", 0.7293, 0.4228, 0.7606], ["O", 0.1494, 0.3505, 0.6587], ["O", 0.7287, 0.7231, 0.7012], ["O", 0.1633, 0.8186, 0.9602], ["O", 0.2402, 0.9804, 0.7609], ["O", 0.6867, 0.5417, 0.9151], ["Ge", 0.1877, 0.667, 0.6731], ["Al", 0.4088, 0.7102, 0.9249], ["O", 0.8069, 0.113, 0.7528], ["O", 0.4598, 0.6019, 0.9093], ["O", 0.7234, 0.8426, 0.9563], ["O", 0.8082, 0.7693, 0.8082], ["O", 0.6793, 0.7961, 0.871], ["Ge", 0.865, 0.8258, 0.9445], ["Al", 0.7149, 0.0174, 0.9388], ["O", 0.2239, 0.8268, 0.6558], ["O", 0.9727, 0.4072, 0.7555], ["O", 0.4999, 0.9929, 0.7553], ["O", 0.3721, 0.2088, 0.9618], ["Al", 0.1739, 0.0485, 0.8506], ["O", 0.4404, 0.9416, 0.8693], ["Al", 0.678, 0.1556, 0.6753], ["O", 0.0925, 0.9602, 0.8142], ["Al", 0.2347, 0.956, 0.7983], ["O", 0.6694, 0.4799, 0.8099], ["O", 0.475, 0.3062, 0.912], ["O", 0.5975, 0.8282, 0.7294], ["Al", 0.9843, 0.7545, 0.8845], ["O", 0.1543, 0.8989, 0.8752], ["O", 0.8688, 0.48, 0.7059], ["Al", 0.3838, 0.4006, 0.8423], ["Al", 0.0066, 0.4566, 0.7189], ["Ge", 0.5572, 0.4315, 0.9409], ["O", 0.0916, 0.948, 0.7033], ["O", 0.3367, 0.0489, 0.8283], ["Al", 0.0444, 0.1305, 0.9334], ["O", 0.7653, 0.5921, 0.6563], ["O", 0.5774, 0.8119, 0.7861], ["O", 0.8247, 0.2935, 0.8075], ["O", 0.5842, 0.0388, 0.8164], ["Al", 0.9931, 0.3388, 0.9443], ["Al", 0.1784, 0.1027, 0.682], ["Al", 0.9788, 0.1877, 0.6777], ["O", 0.0428, 0.0869, 0.6577], ["O", 0.8368, 0.1748, 0.657], ["Al", 0.8658, 0.4233, 0.7826], ["O", 0.5521, 0.4747, 0.8636], ["Al", 0.9263, 0.9422, 0.8206], ["Al", 0.8394, 0.4941, 0.6688], ["O", 0.5804, 0.2302, 0.8645], ["Ge", 0.2614, 0.4496, 0.7846], ["O", 0.3297, 0.5643, 0.7557], ["O", 0.8709, 0.8631, 0.7548], ["O", 0.3087, 0.6267, 0.6572]]}, "definitions": "The barrier for holes is the channel's valence edge less the insulator's, and that for electrons is the insulator's conduction edge less the channel's. By our own rule, the glass's valence edge passes over one filled level for every 20 anions, which in oxides usually puts it 0.2 to 0.7 eV under the highest, and with nitrogen can put it further. Its conduction edge passes over up to as many empty levels that are spread over fewer than ten atoms.", "run_times": ["r²SCAN and HSE06 on the channel's crystal (4 atoms): 11 s on 16 vCPUs (Intel Xeon).", "melt, quench and vibrations of the glass with PET-MAD, 6 runs (122 atoms): 4,022 to 5,899 s each on 4 vCPUs (AMD EPYC).", "r²SCAN relaxation of the glass in the DFT code, 5 runs (122 atoms): 102 to 635 s each on 16 vCPUs (AMD EPYC, Intel Xeon).", "levels of the glass in the DFT code, once with HSE06 and twice with dielectric-dependent PBE0, 5 runs (122 atoms): 272 to 422 s each on 16 vCPUs (AMD EPYC).", "r²SCAN relaxation of the glass in the DFT code, with no result: 557 s on 16 vCPUs (Intel Xeon).", "melt and quench of the insulator on the channel with PET-MAD, 10 runs (299 atoms): 1,350 to 2,890 s each on 16 vCPUs (AMD EPYC).", "r²SCAN relaxation of the stack in the DFT code, 10 runs (389 atoms): 254 to 959 s each on 16 vCPUs (AMD EPYC, Intel Xeon)."]}